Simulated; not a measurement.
{"formula": "BaMgAsF", "space_group": "P4/nmm", "property": "point defect", "of": {"defect": "F vacancy"}, "method": {"name": "r²SCAN supercell at one k-point, searched from several starting structures in PBEsol, corrected for its size, and set against HSE06's band edges", "program": "VASP 6.6.1, with our DFT code for the band edges and the permittivity, and pydefect 0.10.1 for the correction", "known_error": "Seven anion vacancies' levels were 0.6 eV from measured ones on average; formation energies were 0.5 eV off for Schottky and Frenkel pairs, nearly all in halides, and a like calculation of neutral oxygen vacancies was 0.8 eV off."}, "notes": ["Charges from +1 to −1 were calculated, in a supercell of 48 atoms whose images lie 9.8 Å apart. There, at one mean-value k-point, away from Γ, VASP relaxed five defect structures with PBEsol, and then, with r²SCAN, the best at each charge that the defect held. A relaxation stops, often at its first step in the second functional, once it is predicted to gain under 4 meV more in the first or 8 meV in the second, and that gain is counted. One that runs out of steps may have up to 50 meV left. The size correction (after Kumagai and Oba) uses a static permittivity of 13.1 to 13.7 by axis.", "The remaining notes are on the crystal's structure and ground state.", "The gap in r²SCAN is typically 20 to 30% too narrow, by our tests."], "caution": "Some of these results are doubtful; see the notes after them.", "values": {"host_band_gap_eV": 2.2, "stable_charges": [1, 0], "further_charges_may_be_stable": true, "transition_levels": [{"charges": "+1/0", "above_valence_band_eV": null, "below_conduction_band_eV": null}], "formation_energy_with_fermi_level_at_valence_band_top_eV": {"+1": -1.27, "0": null}, "formation_energy_with_fermi_level_in_mid_gap_eV": -0.17, "growth_for_these_energies": {"favours_the_defect": "most", "chemical_potentials_from_elements_at_0_K_eV": {"F": -6.11}, "in_equilibrium_with": ["solid BaMg₂As₂ from the Materials Project", "solid BaMg₁₁ from Alexandria", "solid Ba₂MgAs₂ (structure by analogy)"]}, "opposite_growth": {"chemical_potentials_from_elements_at_0_K_eV": {"F": -5.01}, "in_equilibrium_with": ["solid BaAs₃ from the Materials Project", "solid Ba₂Mg₃F₁₀ from the Materials Project"], "adds_to_formation_energy_eV": 1.1}}, "structure": {"origin_choice": 2, "cell": {"a": 4.397, "c": 9.608}, "sites": [["Ba", "2c", 0.25, 0.25, 0.346], ["Mg", "2a", 0.75, 0.25, 0], ["As", "2c", 0.25, 0.25, 0.8401], ["F", "2b", 0.75, 0.25, 0.5]], "relaxed_in": "r²SCAN", "starting_structure": "a calculated one, made by putting other elements into a structure from the Materials Project or the Crystallography Open Database and relaxing it with the learned potential PET-OMat"}, "ground_state": {"method": "r²SCAN", "program": "our DFT code", "energy_above_hull_meV_per_atom": 0, "magnetic_order": "none"}, "notes_on_the_results": {"notes": ["Aligned by the mean electrostatic potential, HSE06's valence-band top lies 0.24 eV below r²SCAN's, and its conduction-band bottom 0.02 eV above r²SCAN's, whose gap is 1.93 eV with the supercell's settings. Unless it is said below, a deep level stays put while those edges move, so its depth changes by that edge's shift.", "The level (+1/0) isn't settled: at a charge of 0, the search for a trapped electron found only one that has at most a quarter of its orbital on any one atom, and whose depth this method can't give. Such a carrier can still be a small polaron that one atom shares with its neighbours. By r²SCAN or r²SCAN+rVV10, with the self-interaction taken out, most that we examined had over two thirds of their orbital on seven atoms. It isn't known whether the defect can turn negative.", "At a charge of +1, its 4 nearest Ba (at first 2.65 Å away) move about 0.2 Å outwards, and its 4 nearest F (at first 3.11 Å away) move about 0.15 Å inwards.", "These further numbers aren't settled. A state at a charge of 0 isn't counted, since a carrier might trap itself more deeply. If it is counted, then by r²SCAN's own states, at +1, 0 and −1, (+1/0) lies 0.47 eV below the conduction-band bottom. At a charge of 0 the search for a trapped electron found one that is bound by 0.59 eV, but only 21% of it lies on its leading atom. The distortion that traps the electron costs 0.80 eV, so that its light would peak at 0.81 eV.", "These numbers aren't settled, and are only for information. With the Fermi level at the valence-band top, the formation energy came out at 0.90 eV or less at a charge of 0. A bound isn't a run's energy, but that of the next charge with a weakly bound carrier added.", "With the Fermi level at the valence-band top, the formation energy is 3.41 eV at a charge of −1. By these runs that charge is never stable, and in a larger cell the defect may not keep it.", "F₂ is taken as no richer than at 1000 K and 1 bar, and all else is at 0 K. With the Fermi level less than 1.27 eV above the valence-band top its energy is below zero, so it would form until it had pushed the Fermi level back."]}, "run_times": {"this_property": ["Our DFT code, r²SCAN single point (8 atoms, 64 k-points): 8 s on 4 vCPUs (AMD EPYC).", "Our DFT code, HSE06 single point (8 atoms, 64 k-points): 23 s on 16 vCPUs (AMD EPYC).", "Our DFT code, r²SCAN single point with band energies (8 atoms, 147 k-points, bands at 4 k-points): 8 s on 4 vCPUs (AMD EPYC).", "Our DFT code, r²SCAN DFPT Γ-point phonons, permittivity and Born charges with their ground state (8 atoms, 72 k-points, further k-points of its own for the field's response): 32 s on 16 vCPUs (AMD EPYC).", "pydefect, finite-size charge corrections, 8 runs: 2 to 3 s each on 4 vCPUs (AMD EPYC), summing to 18 s.", "Its runs, timed or not, include those on the perfect crystal, and any on an element, but not those behind its hull of competing phases."]}}